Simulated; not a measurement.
{"formula": "Ba2BiTaO6", "space_group": "C2/m", "property": "surface energy and band edges", "of": {"face": "(0 0 1)", "termination": "half a plane of Bi, with O at 1.03 Å beneath it as cut"}, "method": {"name": "r²SCAN on a slab, with HSE06 for the band edges that are marked so", "program": "dft", "known_error": "In our tests on ten faces, ionisation energies were on average 0.4 eV off in HSE06 and 0.8 in r²SCAN, and up to 1.1 and 1.7 too low (MgO), and seven faces' affinities 0.3 and 0.4 eV off on average, and up to 0.9 and 1.2; the surface energy is untested."}, "notes": ["The band edges are the crystal's own, and leave out the face's states in the gap.", "The cut leaves half of one plane on each side, and a face that ends in a whole plane can have very different values.", "The cut breaks 19.0 Ba–O (2.70 to 3.30 Å) and 9.5 Bi–O (2.34 to 2.35 Å) bonds per nm², for the two new faces together.", "The slab is bare and stoichiometric. A learned potential (PET-OMat) chose its cut and starting positions, from which r²SCAN relaxed it, with its middle held. A reconstruction may have been missed.", "The remaining notes are on the crystal's structure and ground state.", "With spin–orbit coupling a gap in r²SCAN is usually too narrow, so it needn't be nearer the real one than the gap without."], "caution": "Some of these results are doubtful; see the notes after them.", "structure": {"cell": {"a": 10.462, "b": 6.046, "c": 6.11, "beta": 125.29}, "sites": [["Ba", "4i", 0.2488, 0, 0.7442], ["Bi", "2a", 0, 0, 0], ["Ta", "2d", 0, 0.5, 0.5], ["O", "4i", 0.2712, 0, 0.2073], ["O", "8j", 0.0347, 0.2678, 0.3073]], "relaxed_in": "r²SCAN", "starting_structure": "a calculated one from the Materials Project", "slab": {"atoms": 100, "thickness_A": 24.9, "surface_cell": {"a": 6.04, "b": 10.47, "gamma": 90.0}}}, "values": {"surface_energy_J_per_m2": 0.7, "ionisation_energy_eV": 3.32, "electron_affinity_eV": 0.47, "ionisation_energy_hse06_eV": 3.72, "electron_affinity_hse06_eV": 0.18, "gap_at_face_eV": 2.29, "empty_surface_states_below_conduction_bottom_eV": 0.56, "tensile_surface_stress_averaged_over_directions_N_per_m": 0.9, "outer_atoms_move_out_from_slab_middle_A": {"Bi": -0.19}}, "ground_state": {"method": "r²SCAN", "program": "dft", "energy_above_hull_meV_per_atom": 10, "magnetic_order": "none"}, "notes_on_the_results": {"notes": ["The lowest of the face's empty states lies only 1.03 eV under the vacuum level, and so may reach well outside the face.", "The values leave out spin–orbit coupling, which takes the crystal's gap from 2.84 to 2.25 eV, and can move both band edges.", "The remaining notes are on the crystal's structure and ground state.", "Without spin–orbit coupling, a wide gap in r²SCAN of an oxide of Bi is typically within about 10% of the measured edge of absorption."]}, "run_times": {"this_property": ["The learned potential PET-OMat, first guess at the structure, which DFT may not use (10 atoms): 11 s on 4 vCPUs (AMD EPYC).", "The learned potential PET-OMat, screening and relaxations of candidate slabs, 3 runs (at most 128 atoms): from 2.1 min (1 face) to 7.8 min (12 faces) on 16 vCPUs (AMD EPYC), summing to 13 min.", "r²SCAN relaxation in a fixed cell, 6 runs (6 k-points, cell with vacuum): from 27 s (40 atoms, 10 steps) to 99 s (100 atoms, 11 steps) on 16 vCPUs (AMD EPYC), summing to 6.0 min.", "r²SCAN single point, 7 runs (cell with vacuum): from 19 s (40 atoms, 12 k-points) to 88 s (100 atoms, 8 k-points) on 16 vCPUs (AMD EPYC), summing to 4.6 min.", "r²SCAN single point, 4 runs: from 16 s (10 atoms, 96 k-points) to 33 s (40 atoms, 4 k-points, cell with vacuum) on 4 vCPUs (AMD EPYC), summing to 84 s.", "r²SCAN single point with band energies, 3 runs (cell with vacuum): from 69 s (60 atoms, 12 k-points, bands at 20 k-points) to 2.3 min (100 atoms, 8 k-points, bands at 17 k-points) on 16 vCPUs (AMD EPYC), summing to 5.5 min.", "r²SCAN single point with band energies, 2 runs (10 atoms, bands at 1 k-point): 9 s (48 k-points) and 11 s (4×4×4 k-mesh) on 4 vCPUs (AMD EPYC).", "HSE06 single point with band energies (10 atoms, 4×4×4 k-mesh, bands at 1 k-point): 45 s on 16 vCPUs (AMD EPYC).", "HSE06 single point, 2 runs (4 k-points, cell with vacuum): 10 min (40 atoms) and 98 min (60 atoms) on 16 vCPUs (AMD EPYC).", "Together these used 37 vCPU-hours.", "These runs were for 3 cuts of its faces together."]}}